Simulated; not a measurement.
{"formula": "ZnSe", "space_group": "R3m", "property": "large polarons", "method": {"name": "r²SCAN, by Fröhlich's model and Feynman's solution of it, from the band masses, the Born charges and the vibrations at Γ", "program": "dft", "known_error": "In our tests on six simple semiconductors and halides, the electrons' coupling lay within 20% of the value that follows from measurements in five (listed by Devreese, arXiv:cond-mat/0004497) and was half of it in CuCl (whose measured phonon we took from memory), and holes, edges of d or f bands and compounds of Pb, Bi or Po weren't tested."}, "notes": ["Spin–orbit coupling is left out. Where an edge is made of the levels of Se, other than s levels, it can change that carrier's mass severalfold, and the other values change with the mass.", "Masses are in electron masses, at the polar phonons' energy from each band edge, and α is the Fröhlich coupling. The model leaves out short-range forces, which can trap a carrier whatever its α.", "The remaining notes are on the crystal's structure and ground state.", "The gap in r²SCAN is typically 20 to 30% too narrow, by our tests."], "values": {"electron_frohlich_coupling": 0.381, "electron_polaron_binding_meV": 12, "electron_polaron_mass_m_e": 0.14, "hole_frohlich_coupling": 0.88, "hole_polaron_binding_meV": 27, "hole_polaron_mass_m_e": 0.95, "mean_longitudinal_polar_phonon_meV": 31}, "structure": {"cell": {"a": 4.002, "c": 29.531}, "sites": [["Zn", "3a", 0, 0, 0], ["Zn", "3a", 0, 0, 0.2224], ["Zn", "3a", 0, 0, 0.4446], ["Se", "3a", 0, 0, 0.0833], ["Se", "3a", 0, 0, 0.3054], ["Se", "3a", 0, 0, 0.5279]], "relaxed_in": "r²SCAN", "starting_structure": "a calculated one from the Alexandria database"}, "ground_state": {"method": "r²SCAN", "program": "dft", "energy_above_hull_meV_per_atom": 0, "magnetic_order": "none"}, "notes_on_the_results": {"notes": ["ε∞ is 6.34 and ε₀ is 9.34, and 1/ε∞ − 1/ε₀, as a mean over directions, is 0.0506. The longitudinal polar modes that screen most lie at about 31 meV.", "Electrons, at Γ: the conductivity mass is 0.13, and α uses ⟨√m⟩² = 0.13. Summed over the polar modes, α is 0.38, and with a mean phonon of 31 meV the length √(ħ/2mω) is 31.1 Å. The polaron is bound by 11.8 meV, and its mass is 0.14.", "Holes, at Γ: the conductivity mass is 0.79, and α uses ⟨√m⟩² = 0.68, over 2 bands. Summed over the polar modes, α is 0.88, and with a mean phonon of 31 meV the length √(ħ/2mω) is 13.5 Å. The polaron is bound by 27.4 meV, and its mass is 0.95. With the band's anisotropy, the coupling is taken to add to the polaron's mass as α = 1.06 would in a round band. By direction and band, the masses run from about 0.12 to 1.7 or more, so one mass stands for them only roughly."]}, "run_times": {"this_property": ["r²SCAN DFPT Γ-point phonons, permittivity and Born charges with their ground state (6 atoms, 121 k-points, 392-point k-mesh for the density and further k-points of its own for the field's response): 23 s on 16 vCPUs (AMD EPYC).", "r²SCAN single point with band energies (6 atoms, 100 k-points, bands at 56 k-points): 9 s on 4 vCPUs (AMD EPYC).", "Together these used 6.7 vCPU-minutes."]}}